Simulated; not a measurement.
{"formula": "C12H6Br4O4S", "space_group": "C2/c", "property": "Bader charges", "method": {"name": "r²SCAN+rVV10, with Bader's analysis of the density", "program": "our DFT code", "known_error": "In our tests on over 100 crystals, our DFT code's and VASP's mean charges of an element differed by 0.01 e in the median, and by about 0.3 e at most, in perchlorates, where our DFT code's match a calculation with all the electrons."}, "notes": ["Sites are numbered by element in the order of the structure's list, and are given only where an element's atoms differ by 0.05 e or more.", "A Bader charge is not an oxidation state: in a salt it's usually smaller, and in an alloy it also counts how the atoms share the space.", "Our own script averages the atoms' charges, and gives any maximum of the density on a bond between two like atoms of a non-metal or metalloid to those atoms.", "The remaining notes are on the crystal's structure and ground state.", "In a crystal of molecules, the gap in r²SCAN+rVV10 was typically 35 to 45% narrower than by G₀W₀ in our tests."], "values": {"mean_charges_e": {"C": 0.07, "H": 0.29, "O": -1.29, "S": 2.66, "Br": -0.03}, "charges_of_unlike_sites_e": {"C1": 0.03, "C2": -0.19, "C3": -0.07, "C4": 0.05, "C5": 0.7, "C6": -0.07, "H1": 0.1, "H2": 0.64, "H3": 0.13, "O1": -1.38, "O2": -1.2}, "mean_basin_volumes_Å3": {"C": 9.7, "H": 4.9, "O": 17.0, "S": 6.9, "Br": 35.2}}, "structure": {"cell": {"a": 13.496, "b": 11.929, "c": 9.104, "beta": 92.34}, "sites": [["C", "8f", 0.0732, 0.2035, 0.4316], ["C", "8f", 0.0938, 0.2741, 0.3148], ["C", "8f", 0.1432, 0.1252, 0.4768], ["C", "8f", 0.1828, 0.2676, 0.2437], ["C", "8f", 0.2344, 0.115, 0.4084], ["C", "8f", 0.2482, 0.3114, 0.7081], ["H", "8f", 0.0031, 0.208, 0.4851], ["H", "8f", 0.1433, 0.4698, 0.5997], ["H", "8f", 0.1973, 0.3221, 0.1519], ["O", "8f", 0.0372, 0.4273, 0.1265], ["O", "8f", 0.2034, 0.4641, 0.5434], ["S", "4e", 0, 0.3664, 0.25], ["Br", "8f", 0.1164, 0.0276, 0.6328], ["Br", "8f", 0.1281, 0.3276, 0.805]], "relaxed_in": "r²SCAN+rVV10", "starting_structure": "a measured one from the Crystallography Open Database"}, "ground_state": {"method": "r²SCAN+rVV10", "program": "our DFT code", "energy_above_hull_meV_per_atom": 265, "magnetic_order": "none"}, "run_times": {"this_property": ["Our DFT code, r²SCAN+rVV10 single point with Bader charges (54 atoms, 48 k-points): 37 s on 16 vCPUs (AMD EPYC)."]}}